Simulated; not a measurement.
{"formula": "Ba2Cu5F14", "space_group": "C2/c", "property": "band gap", "method": {"name": "HSE06, without phonons or spin–orbit coupling", "program": "dft", "known_error": "In our tests on 44 magnetic insulators of 3d metals, HSE06 missed the measured gap, mostly an edge of absorption, by 0.7 eV on average, and was usually too wide."}, "notes": ["Excitations within a partly filled d shell can absorb light far below this gap.", "Coordinates of k are in the reciprocal axes of the conventional cell.", "The remaining notes are on the crystal's structure and ground state.", "r²SCAN can choose the wrong magnetic order, or give one to a crystal that really has none."], "values": {"band_gap_eV": 4.4, "gap_type": "indirect", "valence_top_at": "zone-boundary point k = (0.5, 0.5, −0.5)", "conduction_bottom_at": "zone-boundary point k = (1, 0, −0.5)", "least_direct_gap_eV": 4.45, "least_direct_gap_at": "zone-boundary point k = (0.5, 0.5, −0.5)", "sizes_of_the_largest_moments_within_atomic_spheres_μB": {"Cu": 0.82}}, "structure": {"cell": {"a": 18.123, "b": 6.637, "c": 10.358, "beta": 117.19}, "sites": [["Ba", "8f", 0.1628, 0.1165, 0.1299], ["Cu", "4e", 0, 0.1471, 0.25], ["Cu", "8f", 0.0353, 0.3592, 0.6399], ["Cu", "8f", 0.1751, 0.3808, 0.4921], ["F", "8f", 0.0314, 0.0742, 0.6412], ["F", "8f", 0.0364, 0.3526, 0.1327], ["F", "8f", 0.0769, 0.3711, 0.8883], ["F", "8f", 0.1094, 0.1482, 0.3955], ["F", "8f", 0.1409, 0.3407, 0.6408], ["F", "8f", 0.2223, 0.3654, 0.3633], ["F", "8f", 0.2506, 0.4211, 0.1059]], "relaxed_in": "r²SCAN", "starting_structure": "a measured one from the Crystallography Open Database"}, "ground_state": {"method": "r²SCAN", "program": "dft", "energy_above_hull_meV_per_atom": 0, "band_gap_eV": 1.19, "magnetic_order": "antiferromagnetic"}, "run_times": {"this_property": ["HSE06 single point with band energies (42 atoms, 16 k-points, bands at 3 k-points, spin-polarised): 2.5 min on 32 vCPUs (AMD EPYC)."]}}